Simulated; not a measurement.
{"formula": "C5H11KO8S", "space_group": "P2_1", "property": "Bader charges", "method": {"name": "r²SCAN+rVV10, with Bader's analysis of the density", "program": "our DFT code", "known_error": "In our tests on over 100 crystals, our DFT code's and VASP's mean charges of an element differed by 0.01 e in the median, and by about 0.3 e at most, in perchlorates, where our DFT code's match a calculation with all the electrons."}, "notes": ["Sites are numbered by element in the order of the structure's list, and are given only where an element's atoms differ by 0.05 e or more.", "A Bader charge is not an oxidation state: in a salt it's usually smaller, and in an alloy it also counts how the atoms share the space.", "Our own script averages the atoms' charges, and gives any maximum of the density on a bond between two like atoms of a non-metal or metalloid to those atoms.", "The remaining notes are on the crystal's structure and ground state.", "The gap in r²SCAN+rVV10 is typically 20 to 30% too narrow, by our tests."], "structure": {"cell": {"a": 5.302, "b": 8.932, "c": 9.626, "beta": 103.32}, "sites": [["K", "2a", -0.0019, 0.0003, 0.4351], ["H", "2a", 0.0635, 0.2718, 0.076], ["H", "2a", 0.0378, 0.5468, 0.9057], ["H", "2a", 0.107, 0.2365, 0.7534], ["H", "2a", 0.1267, 0.9679, 0.8098], ["H", "2a", 0.1631, 0.2723, 0.3131], ["H", "2a", 0.2111, 0.6175, 0.1597], ["H", "2a", 0.4133, 0.0225, 0.1283], ["H", "2a", 0.4477, 0.9327, 0.6758], ["H", "2a", 0.4255, 0.4021, 0.1401], ["H", "2a", 0.4558, 0.6852, 0.6397], ["H", "2a", 0.5116, 0.7899, 0.063], ["C", "2a", 0.1387, 0.7588, 0.9168], ["C", "2a", 0.173, 0.8515, 0.7889], ["C", "2a", 0.2194, 0.7385, 0.1799], ["C", "2a", 0.308, 0.817, 0.0581], ["C", "2a", 0.4451, 0.8562, 0.7641], ["O", "2a", 0.0007, 0.7991, 0.6618], ["O", "2a", 0.0193, 0.2992, 0.8117], ["O", "2a", 0.1903, 0.6052, 0.8985], ["O", "2a", 0.2698, 0.9742, 0.0622], ["O", "2a", 0.305, 0.6893, 0.451], ["O", "2a", 0.3166, 0.1796, 0.6529], ["O", "2a", 0.4522, 0.2145, 0.264], ["O", "2a", 0.4829, 0.9198, 0.378], ["S", "2a", 0.4429, 0.7594, 0.3524]], "relaxed_in": "r²SCAN+rVV10", "starting_structure": "a measured one from the Crystallography Open Database"}, "values": {"mean_charges_e": {"K": 0.89, "H": 0.31, "C": 0.51, "O": -1.27, "S": 3.33}, "charges_of_unlike_sites_e": {"H1": 0.03, "H2": 0.63, "H3": 0.64, "H4": 0.03, "H5": 0.61, "H6": 0.06, "H7": 0.63, "H8": 0.05, "H9": 0.03, "H10": 0.63, "H11": 0.06, "C1": 0.55, "C2": 0.52, "C3": 0.45, "C4": 0.54, "C5": 0.49, "O1": -1.19, "O2": -1.19, "O3": -1.19, "O4": -1.17, "O5": -1.42, "O6": -1.42, "O7": -1.18, "O8": -1.41}, "mean_basin_volumes_Å3": {"K": 19.1, "H": 4.0, "C": 6.2, "O": 15.3, "S": 5.1}}, "ground_state": {"method": "r²SCAN+rVV10", "program": "our DFT code", "energy_above_hull_meV_per_atom": 177, "magnetic_order": "none"}, "run_times": {"this_property": ["Our DFT code, r²SCAN+rVV10 single point with Bader charges (52 atoms, 90 k-points): 33 s on 16 vCPUs (AMD EPYC)."]}}